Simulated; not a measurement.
{"formula": "YNi4Au3O12", "space_group": "Im-3", "property": "a calculation that gave no result", "of": {"calculation": "magnetocrystalline anisotropy", "settings": {"functional": "r2SCAN", "self-consistent": false}}, "method": {"name": "magnetocrystalline anisotropy, for the crystal as relaxed in r²SCAN+U (U = 2.4 eV on Ni)", "program": "dft"}, "notes": ["The remaining notes are on the crystal's structure and ground state.", "r²SCAN+U can choose the wrong magnetic order, or give one to a crystal that really has none."], "caution": "The crystal's structure or ground state is in some doubt; see the notes after the results.", "structure": {"cell": {"a": 7.415}, "sites": [["Y", "2a", 0, 0, 0], ["Ni", "8c", 0.25, 0.25, 0.25], ["Au", "6b", 0, 0.5, 0.5], ["O", "24g", 0, 0.174, 0.2938]], "relaxed_in": "r²SCAN+U (U = 2.4 eV on Ni)", "starting_structure": "a calculated one from the Open Quantum Materials Database"}, "ground_state": {"method": "r²SCAN+U", "program": "dft", "energy_above_hull_meV_per_atom": 0, "magnetic_order": "ferromagnetic"}, "notes_on_the_results": {"notes": ["No orbital moments are given, since the spins' response to spin–orbit coupling could not be solved. By its cubic symmetry the crystal has no anisotropy of second order.", "The remaining notes are on the crystal's structure and ground state.", "The Ni ions lie on a symmetry axis and, by a rough count from the net moment, may have their d level partly filled, and no run started from a Jahn–Teller distortion that alternates from ion to ion. So r²SCAN+U could have missed a gap that needs such a distortion, or an order of the orbitals or charges.", "The crystal comes out as a metal with its U, which suits insulators: a U favours moments, and an order of charges or orbitals that would open a gap can be missed."]}, "run_times": {"this_calculation": ["r²SCAN single point with force-theorem magnetic anisotropy, stopped by an error (20 atoms, 6×6×6 k-mesh, spin-polarised): 25 s on 16 vCPUs (AMD EPYC)."]}}